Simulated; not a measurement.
{"series": "Cl crossing amorphous conductors", "what_changes": "the host", "about": "These values are gathered from the members' own records, and the series may have further members that aren't given here. A pair of members is compared in the methods that have both. The methods disagree on it if two put it in opposite orders, each by more than any stated margin, and it's otherwise too close to tell if one is within that margin. Signs are counted likewise. A percentage is null where the mean size is within the margin. Agreement between methods doesn't show that they're right.", "quantities": [{"quantity": "the solution energy at a cell's lowest site, from the element's gas (or diamond, or α-boron), in eV"}, {"quantity": "the activation energy of permeation: the highest saddle on the lowest endless chain, from the element's gas (or diamond, or α-boron), in eV", "methods_and_checks": [{"for": ["amorphous Al₆₀Ti₄₀", "amorphous Ir₄₅Ta₅₅", "amorphous MoN", "amorphous Mo₂C", "amorphous Ru₃₇Ta₃₇N₂₆", "amorphous Ru₅₀Ta₅₀", "amorphous Ru₇₀Ta₃₀", "amorphous Ru₇₂B₂₈", "amorphous Ru₈₀P₂₀", "amorphous TaC", "amorphous TaN", "amorphous Ta₂N", "amorphous Ta₃₆Si₁₄N₅₀", "amorphous Ta₄N", "amorphous Ta₄N₅", "amorphous Ta₅₀C₂₅N₂₅", "amorphous Ta₅₀N₃₂O₁₈", "amorphous Ta₅₀Si₂₀N₃₀", "amorphous Ta₇₅Si₂₅", "amorphous TiN", "amorphous TiSi", "amorphous Ti₃₅Al₁₅N₅₀", "amorphous Ti₃₅Si₂₂N₄₃", "amorphous Ti₃₇Al₂₇C₃₆", "amorphous Ti₄₂C₁₇N₄₁", "amorphous Ti₄₂Si₈N₅₀", "amorphous WN", "amorphous W₂C", "amorphous W₂N", "amorphous W₃₆Si₁₄N₅₀", "amorphous W₄N", "amorphous W₆₄B₂₀N₁₆"], "about": "Plane-wave PAW DFT in VASP 6.6.1, as means over periodic cells of 100 to 120 atoms that learned potentials quenched. The learned potential PET-MAD-S 1.6 mapped the guest's sites and hops. r²SCAN chose among them, and relaxed the lowest site and the highest saddle. PBEsol and RPBE are single points on those structures, scaled to their own volumes of the host, and may themselves prefer others. No value includes vibrations, and the search can miss a lower site or chain. Between the cells of one glass, the activation energy of diffusion has a standard deviation of about 15%. The solution energy's is 0.06 eV for H in alloys and 0.2 eV in nitrides and carbides (of a typical 0.4 eV), 0.2 to 0.3 eV for N, O and F (about 10%), 0.3 to 0.4 eV for B, C and Cl (35 to 50%), and 0.2, 0.45 and 0.7 eV for He, S and Ar (about 20%). Br's is 0.7 eV, as large as its typical value. A smaller difference between two hosts may be chance. This sort of case hasn't been checked against measurements. For H in metallic glasses, the same calculation mostly gave barriers that were too high, by 30 to 80%, and too low a D."}, {"for": ["amorphous Co₂₀Fe₆₀B₂₀", "amorphous Co₅₀Ti₅₀", "amorphous Co₅₅W₄₅", "amorphous Co₆₉W₁₄P₁₇"], "about": "Plane-wave PAW DFT in VASP 6.6.1, as means over periodic cells of 100 to 120 atoms that learned potentials quenched. The learned potential PET-OMat-S 1.0 mapped the guest's sites and hops. PBEsol chose among them, and relaxed the lowest site and the highest saddle. r²SCAN and RPBE are single points on those structures, scaled to their own volumes of the host, and may themselves prefer others. r²SCAN overstates this host's moments. No value includes vibrations, and the search can miss a lower site or chain. Between the cells of one glass, the activation energy of diffusion has a standard deviation of about 15%. The solution energy's is 0.06 eV for H in alloys and 0.2 eV in nitrides and carbides (of a typical 0.4 eV), 0.2 to 0.3 eV for N, O and F (about 10%), 0.3 to 0.4 eV for B, C and Cl (35 to 50%), and 0.2, 0.45 and 0.7 eV for He, S and Ar (about 20%). Br's is 0.7 eV, as large as its typical value. A smaller difference between two hosts may be chance. This sort of case hasn't been checked against measurements. For H in metallic glasses, the same calculation mostly gave barriers that were too high, by 30 to 80%, and too low a D."}, {"for": ["amorphous Ni₈₀P₂₀"], "about": "Plane-wave PAW DFT in VASP 6.6.1, as means over periodic cells of 100 to 120 atoms that learned potentials quenched. The learned potential PET-MAD-S 1.6 mapped the guest's sites and hops. PBEsol chose among them, and relaxed the lowest site and the highest saddle. r²SCAN and RPBE are single points on those structures, scaled to their own volumes of the host, and may themselves prefer others. r²SCAN overstates this host's moments. No value includes vibrations, and the search can miss a lower site or chain. Between the cells of one glass, the activation energy of diffusion has a standard deviation of about 15%. The solution energy's is 0.06 eV for H in alloys and 0.2 eV in nitrides and carbides (of a typical 0.4 eV), 0.2 to 0.3 eV for N, O and F (about 10%), 0.3 to 0.4 eV for B, C and Cl (35 to 50%), and 0.2, 0.45 and 0.7 eV for He, S and Ar (about 20%). Br's is 0.7 eV, as large as its typical value. A smaller difference between two hosts may be chance. This sort of case hasn't been checked against measurements. For H in metallic glasses, the same calculation mostly gave barriers that were too high, by 30 to 80%, and too low a D."}], "members": [{"member": "amorphous Al₆₀Ti₄₀", "note": "Its record lists doubts.", "RPBE": 1.66}, {"member": "amorphous Co₂₀Fe₆₀B₂₀"}, {"member": "amorphous Co₅₀Ti₅₀"}, {"member": "amorphous Co₅₅W₄₅"}, {"member": "amorphous Co₆₉W₁₄P₁₇"}, {"member": "amorphous Ir₄₅Ta₅₅", "note": "Its record lists doubts.", "RPBE": 3.67}, {"member": "amorphous MoN", "note": "The mean activation energies are over only 1 of the 3 cells. Its record lists doubts.", "RPBE": 3.6}, {"member": "amorphous Mo₂C", "note": "Its record lists doubts.", "RPBE": 4.56}, {"member": "amorphous Ni₈₀P₂₀"}, {"member": "amorphous Ru₃₇Ta₃₇N₂₆", "note": "The mean activation energies are over only 2 of the 3 cells. Its record lists doubts.", "RPBE": 3.96}, {"member": "amorphous Ru₅₀Ta₅₀", "note": "Its record lists doubts.", "RPBE": 3.21}, {"member": "amorphous Ru₇₀Ta₃₀", "note": "Its record lists doubts.", "RPBE": 3.18}, {"member": "amorphous Ru₇₂B₂₈", "note": "The mean activation energies are over only 2 of the 3 cells. Its record lists doubts.", "RPBE": 4.69}, {"member": "amorphous Ru₈₀P₂₀", "note": "Its record lists doubts.", "RPBE": 4.28}, {"member": "amorphous TaC", "note": "The mean activation energies are over only 1 of the 3 cells. Its record lists doubts.", "RPBE": 4.42}, {"member": "amorphous TaN", "note": "The mean activation energies are over only 2 of the 3 cells. Its record lists doubts.", "RPBE": 4.14}, {"member": "amorphous Ta₂N", "note": "Its record lists doubts.", "RPBE": 3.09}, {"member": "amorphous Ta₃₆Si₁₄N₅₀", "note": "The mean activation energies are over only 2 of the 3 cells. Its record lists doubts.", "RPBE": 4.04}, {"member": "amorphous Ta₄N", "note": "Its record lists doubts.", "RPBE": 2.82}, {"member": "amorphous Ta₄N₅", "note": "The mean activation energies are over only 2 of the 3 cells. Its record lists doubts.", "RPBE": 3.24}, {"member": "amorphous Ta₅₀C₂₅N₂₅", "note": "Its record lists doubts.", "RPBE": 4.08}, {"member": "amorphous Ta₅₀N₃₂O₁₈", "note": "The mean activation energies are over only 2 of the 3 cells. Its record lists doubts.", "RPBE": 3.24}, {"member": "amorphous Ta₅₀Si₂₀N₃₀", "note": "Its record lists doubts.", "RPBE": 4.1}, {"member": "amorphous Ta₇₅Si₂₅", "note": "Its record lists doubts.", "RPBE": 3.34}, {"member": "amorphous TiN", "note": "Its record lists doubts.", "RPBE": 2.58}, {"member": "amorphous TiSi", "note": "Its record lists doubts.", "RPBE": 2.47}, {"member": "amorphous Ti₃₅Al₁₅N₅₀", "note": "The mean activation energies are over only 1 of the 3 cells. Its record lists doubts.", "RPBE": 2.19}, {"member": "amorphous Ti₃₅Si₂₂N₄₃", "note": "Its record lists doubts.", "RPBE": 2.53}, {"member": "amorphous Ti₃₇Al₂₇C₃₆", "note": "Its record lists doubts.", "RPBE": 2.05}, {"member": "amorphous Ti₄₂C₁₇N₄₁", "note": "The mean activation energies are over only 2 of the 3 cells. Its record lists doubts.", "RPBE": 3.21}, {"member": "amorphous Ti₄₂Si₈N₅₀", "note": "Its record lists doubts.", "RPBE": 2.25}, {"member": "amorphous WN", "note": "The mean activation energies are over only 1 of the 3 cells. Its record lists doubts.", "RPBE": 5.07}, {"member": "amorphous W₂C", "note": "Its record lists doubts.", "RPBE": 5.49}, {"member": "amorphous W₂N", "note": "The mean activation energies are over only 2 of the 3 cells. Its record lists doubts.", "RPBE": 4.13}, {"member": "amorphous W₃₆Si₁₄N₅₀", "note": "The mean activation energies are over only 1 of the 3 cells. Its record lists doubts.", "RPBE": 3.52}, {"member": "amorphous W₄N", "note": "Its record lists doubts.", "RPBE": 4.2}, {"member": "amorphous W₆₄B₂₀N₁₆", "note": "The mean activation energies are over only 2 of the 3 cells. Its record lists doubts.", "RPBE": 5.36}]}, {"quantity": "the activation energy of diffusion: the highest saddle on the lowest endless chain, over the lowest site, in eV", "methods_and_checks": [{"for": ["amorphous Al₆₀Ti₄₀", "amorphous Ir₄₅Ta₅₅", "amorphous MoN", "amorphous Mo₂C", "amorphous Ru₃₇Ta₃₇N₂₆", "amorphous Ru₅₀Ta₅₀", "amorphous Ru₇₀Ta₃₀", "amorphous Ru₇₂B₂₈", "amorphous Ru₈₀P₂₀", "amorphous TaC", "amorphous TaN", "amorphous Ta₂N", "amorphous Ta₃₆Si₁₄N₅₀", "amorphous Ta₄N", "amorphous Ta₄N₅", "amorphous Ta₅₀C₂₅N₂₅", "amorphous Ta₅₀N₃₂O₁₈", "amorphous Ta₅₀Si₂₀N₃₀", "amorphous Ta₇₅Si₂₅", "amorphous TiN", "amorphous TiSi", "amorphous Ti₃₅Al₁₅N₅₀", "amorphous Ti₃₅Si₂₂N₄₃", "amorphous Ti₃₇Al₂₇C₃₆", "amorphous Ti₄₂C₁₇N₄₁", "amorphous Ti₄₂Si₈N₅₀", "amorphous WN", "amorphous W₂C", "amorphous W₂N", "amorphous W₃₆Si₁₄N₅₀", "amorphous W₄N", "amorphous W₆₄B₂₀N₁₆"], "about": "Plane-wave PAW DFT in VASP 6.6.1, as means over periodic cells of 100 to 120 atoms that learned potentials quenched. The learned potential PET-MAD-S 1.6 mapped the guest's sites and hops. r²SCAN chose among them, and relaxed the lowest site and the highest saddle. PBEsol and RPBE are single points on those structures, scaled to their own volumes of the host, and may themselves prefer others. No value includes vibrations, and the search can miss a lower site or chain. Between the cells of one glass, the activation energy of diffusion has a standard deviation of about 15%. The solution energy's is 0.06 eV for H in alloys and 0.2 eV in nitrides and carbides (of a typical 0.4 eV), 0.2 to 0.3 eV for N, O and F (about 10%), 0.3 to 0.4 eV for B, C and Cl (35 to 50%), and 0.2, 0.45 and 0.7 eV for He, S and Ar (about 20%). Br's is 0.7 eV, as large as its typical value. A smaller difference between two hosts may be chance. This sort of case hasn't been checked against measurements. For H in metallic glasses, the same calculation mostly gave barriers that were too high, by 30 to 80%, and too low a D."}, {"for": ["amorphous Co₂₀Fe₆₀B₂₀", "amorphous Co₅₀Ti₅₀", "amorphous Co₅₅W₄₅", "amorphous Co₆₉W₁₄P₁₇"], "about": "Plane-wave PAW DFT in VASP 6.6.1, as means over periodic cells of 100 to 120 atoms that learned potentials quenched. The learned potential PET-OMat-S 1.0 mapped the guest's sites and hops. PBEsol chose among them, and relaxed the lowest site and the highest saddle. r²SCAN and RPBE are single points on those structures, scaled to their own volumes of the host, and may themselves prefer others. r²SCAN overstates this host's moments. No value includes vibrations, and the search can miss a lower site or chain. Between the cells of one glass, the activation energy of diffusion has a standard deviation of about 15%. The solution energy's is 0.06 eV for H in alloys and 0.2 eV in nitrides and carbides (of a typical 0.4 eV), 0.2 to 0.3 eV for N, O and F (about 10%), 0.3 to 0.4 eV for B, C and Cl (35 to 50%), and 0.2, 0.45 and 0.7 eV for He, S and Ar (about 20%). Br's is 0.7 eV, as large as its typical value. A smaller difference between two hosts may be chance. This sort of case hasn't been checked against measurements. For H in metallic glasses, the same calculation mostly gave barriers that were too high, by 30 to 80%, and too low a D."}, {"for": ["amorphous Ni₈₀P₂₀"], "about": "Plane-wave PAW DFT in VASP 6.6.1, as means over periodic cells of 100 to 120 atoms that learned potentials quenched. The learned potential PET-MAD-S 1.6 mapped the guest's sites and hops. PBEsol chose among them, and relaxed the lowest site and the highest saddle. r²SCAN and RPBE are single points on those structures, scaled to their own volumes of the host, and may themselves prefer others. r²SCAN overstates this host's moments. No value includes vibrations, and the search can miss a lower site or chain. Between the cells of one glass, the activation energy of diffusion has a standard deviation of about 15%. The solution energy's is 0.06 eV for H in alloys and 0.2 eV in nitrides and carbides (of a typical 0.4 eV), 0.2 to 0.3 eV for N, O and F (about 10%), 0.3 to 0.4 eV for B, C and Cl (35 to 50%), and 0.2, 0.45 and 0.7 eV for He, S and Ar (about 20%). Br's is 0.7 eV, as large as its typical value. A smaller difference between two hosts may be chance. This sort of case hasn't been checked against measurements. For H in metallic glasses, the same calculation mostly gave barriers that were too high, by 30 to 80%, and too low a D."}], "members": [{"member": "amorphous Al₆₀Ti₄₀", "note": "Its record lists doubts.", "RPBE": 1.88}, {"member": "amorphous Co₂₀Fe₆₀B₂₀"}, {"member": "amorphous Co₅₀Ti₅₀"}, {"member": "amorphous Co₅₅W₄₅"}, {"member": "amorphous Co₆₉W₁₄P₁₇"}, {"member": "amorphous Ir₄₅Ta₅₅", "note": "Its record lists doubts.", "RPBE": 2.5}, {"member": "amorphous MoN", "note": "The mean activation energies are over only 1 of the 3 cells. Its record lists doubts.", "RPBE": 4.12}, {"member": "amorphous Mo₂C", "note": "Its record lists doubts.", "RPBE": 3.2}, {"member": "amorphous Ni₈₀P₂₀"}, {"member": "amorphous Ru₃₇Ta₃₇N₂₆", "note": "The mean activation energies are over only 2 of the 3 cells. Its record lists doubts.", "RPBE": 3.21}, {"member": "amorphous Ru₅₀Ta₅₀", "note": "Its record lists doubts."}, {"member": "amorphous Ru₇₀Ta₃₀", "note": "Its record lists doubts."}, {"member": "amorphous Ru₇₂B₂₈", "note": "The mean activation energies are over only 2 of the 3 cells. Its record lists doubts.", "RPBE": 2.42}, {"member": "amorphous Ru₈₀P₂₀", "note": "Its record lists doubts.", "RPBE": 2.25}, {"member": "amorphous TaC", "note": "The mean activation energies are over only 1 of the 3 cells. Its record lists doubts.", "RPBE": 3.74}, {"member": "amorphous TaN", "note": "The mean activation energies are over only 2 of the 3 cells. Its record lists doubts.", "RPBE": 4.28}, {"member": "amorphous Ta₂N", "note": "Its record lists doubts.", "RPBE": 3.48}, {"member": "amorphous Ta₃₆Si₁₄N₅₀", "note": "The mean activation energies are over only 2 of the 3 cells. Its record lists doubts.", "RPBE": 3.94}, {"member": "amorphous Ta₄N", "note": "Its record lists doubts.", "RPBE": 2.72}, {"member": "amorphous Ta₄N₅", "note": "The mean activation energies are over only 2 of the 3 cells. Its record lists doubts.", "RPBE": 3.72}, {"member": "amorphous Ta₅₀C₂₅N₂₅", "note": "Its record lists doubts.", "RPBE": 4.28}, {"member": "amorphous Ta₅₀N₃₂O₁₈", "note": "The mean activation energies are over only 2 of the 3 cells. Its record lists doubts.", "RPBE": 4.32}, {"member": "amorphous Ta₅₀Si₂₀N₃₀", "note": "Its record lists doubts.", "RPBE": 3.64}, {"member": "amorphous Ta₇₅Si₂₅", "note": "Its record lists doubts.", "RPBE": 2.18}, {"member": "amorphous TiN", "note": "Its record lists doubts.", "RPBE": 3.81}, {"member": "amorphous TiSi", "note": "Its record lists doubts.", "RPBE": 2.43}, {"member": "amorphous Ti₃₅Al₁₅N₅₀", "note": "The mean activation energies are over only 1 of the 3 cells. Its record lists doubts.", "RPBE": 3.6}, {"member": "amorphous Ti₃₅Si₂₂N₄₃", "note": "Its record lists doubts.", "RPBE": 3.64}, {"member": "amorphous Ti₃₇Al₂₇C₃₆", "note": "Its record lists doubts.", "RPBE": 2.42}, {"member": "amorphous Ti₄₂C₁₇N₄₁", "note": "The mean activation energies are over only 2 of the 3 cells. Its record lists doubts.", "RPBE": 3.99}, {"member": "amorphous Ti₄₂Si₈N₅₀", "note": "Its record lists doubts.", "RPBE": 3.58}, {"member": "amorphous WN", "note": "The mean activation energies are over only 1 of the 3 cells. Its record lists doubts.", "RPBE": 4.19}, {"member": "amorphous W₂C", "note": "Its record lists doubts.", "RPBE": 3.5}, {"member": "amorphous W₂N", "note": "The mean activation energies are over only 2 of the 3 cells. Its record lists doubts.", "RPBE": 3.64}, {"member": "amorphous W₃₆Si₁₄N₅₀", "note": "The mean activation energies are over only 1 of the 3 cells. Its record lists doubts.", "RPBE": 3.9}, {"member": "amorphous W₄N", "note": "Its record lists doubts.", "RPBE": 2.96}, {"member": "amorphous W₆₄B₂₀N₁₆", "note": "The mean activation energies are over only 2 of the 3 cells. Its record lists doubts.", "RPBE": 4.32}]}]}